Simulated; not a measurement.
{"formula": "Sr3In9Ga2", "space_group": "Immm", "property": "relaxed structure and formation energy", "method": {"name": "r²SCAN", "program": "dft", "known_error": "On alloys and other crystals with few anions or none in our tests, it missed measured formation enthalpies by 0.05 eV per atom and volumes by 1.5% on average. Its competing phases and elements may have used any of our builds. Put on one zero, their energies agreed within 0.13 meV per atom in nine of ten, but about one magnetic run in fifty ended in another state."}, "notes": ["A learned potential took the relaxation's first steps, and DFT finished it. No distortion of lower symmetry was looked for, except any that an order of spins or orbitals brings, so the crystal may be unstable against one.", "The hull is built from a list of measured and predicted phases of these elements, in the same method. Most of those were relaxed by a learned potential and then loosely by DFT, which in a few left the potential's cell as it was.", "The states at the Fermi level are averaged over about 0.1 eV.", "A label such as Sr1 counts that element's sites, in the structure's order.", "The formation energy is relative to fcc Sr (ferromagnetic in r²SCAN, unlike the real metal; the moments lower that metal by about 8 meV per Sr atom), tetragonal In and α-Ga.", "Our list of phases has no other structure of this formula, so none was compared."], "values": {"formation_energy_eV_per_atom": -0.404, "energy_above_hull_meV_per_atom": 39, "cohesive_energy_eV_per_atom": 2.74, "band_gap_eV": 0.0, "states_at_fermi_level_per_eV_per_atom": 0.33, "unenhanced_sommerfeld_coefficient_mJ_per_K2_per_mol_of_atoms": 0.77, "density_g_per_cm3": 6.28, "volume_Å3_per_atom": 27.11, "magnetic_order": "none", "dimensions_of_bonding": 3, "is_polar": false, "nearest_neighbours_Å": {"In–Ga": 2.86, "In–In": 2.9, "Sr–Ga": 3.34, "Sr–In": 3.53}, "neighbours": {"Sr1": "12 In (8 at 3.57 and 4 at 3.65 Å), 4 Ga at 4.22 Å and 2 Sr at 4.33 Å", "Sr2": "2 Ga at 3.34 Å, 14 In at 3.53 to 4.05 Å and 1 Sr at 4.33 Å", "In1": "4 In at 3.14 Å, 4 Ga at 3.24 Å and 4 Sr at 3.62 Å [cuboctahedron]", "In2": "4 In (2 at 2.97, 1 at 3.01 and 1 at 3.14 Å), 2 Ga at 3.22 Å and 4 Sr (2 at 3.53, 1 at 3.65 and 1 at 3.83 Å)", "In3": "1 Ga at 2.86 Å, 4 In (1 at 2.90, 2 at 2.97 and 1 at 3.01 Å) and 4 Sr (2 at 3.57 and 2 at 3.65 Å)", "Ga": "8 In (2 at 2.86, 4 at 3.22 and 2 at 3.24 Å, the nearest two 94° apart) and 2 Sr at 3.34 Å"}, "lowest_mixture_of_other_formulas": [{"formula": "SrIn4", "space_group": "I4/mmm", "share_of_atoms": 0.714, "formation_energy_eV_per_atom": -0.407, "structure_is_from": "the Materials Project"}, {"formula": "SrGa4", "space_group": "I4/mmm", "share_of_atoms": 0.179, "formation_energy_eV_per_atom": -0.479, "structure_is_from": "the Materials Project"}, {"formula": "SrIn2", "space_group": "P6_3/mmc", "share_of_atoms": 0.107, "formation_energy_eV_per_atom": -0.621, "structure_is_from": "the Materials Project"}], "energy_above_that_mixture_meV_per_atom": 39}, "structure": {"cell": {"a": 4.994, "b": 10.933, "c": 13.901}, "sites": [["Sr", "2a", 0, 0, 0], ["Sr", "4i", 0, 0, 0.3111], ["In", "2d", 0.5, 0, 0.5], ["In", "8l", 0, 0.2787, 0.1444], ["In", "8l", 0, 0.3674, 0.3496], ["Ga", "4h", 0, 0.189, 0.5]], "relaxed_in": "r²SCAN", "before_relaxation": {"source": "a calculated one from the Alexandria database", "space_group": "Immm", "cell": {"a": 4.95, "b": 11.299, "c": 13.978}, "sites": [["Sr", "2a", 0, 0, 0], ["Sr", "4i", 0, 0, 0.3121], ["In", "2d", 0.5, 0, 0.5], ["In", "8l", 0, 0.2781, 0.1438], ["In", "8l", 0, 0.3704, 0.3484], ["Ga", "4h", 0, 0.1929, 0.5]]}}, "notes_on_the_results": {"notes": ["No moments survive from a start with parallel spins."]}, "run_times": {"relaxation_and_ground_state": ["The learned potential PET-MAD, first guess at the structure, which DFT may not use (14 atoms): 9 s on 4 vCPUs (Intel Xeon).", "r²SCAN single point, 2 runs (14 atoms): 21 s (96 k-points, light settings) and 39 s (45 k-points, spin-polarised) on 4 vCPUs (Intel Xeon).", "r²SCAN single point, 2 runs (14 atoms): 12 s (96 k-points, spin-polarised, light settings) and 14 s (288 k-points) on 16 vCPUs (Intel Xeon).", "r²SCAN relaxation, 2 runs (14 atoms, 5 steps): 22 s (135 k-points) and 47 s (288 k-points) on 16 vCPUs (Intel Xeon).", "r²SCAN single point with band energies (14 atoms, 135 k-points, bands at 114 k-points): 25 s on 16 vCPUs (Intel Xeon).", "Together these used 37 vCPU-minutes."]}}